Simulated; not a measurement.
{"formula": "RaFe2P2", "space_group": "I4/mmm", "property": "relaxed structure and formation energy", "method": {"name": "r²SCAN", "program": "dft", "known_error": "On magnetic metals in our tests, it missed measured formation enthalpies by 0.08 eV per atom and volumes by 2% on average."}, "notes": ["DFT took every step of the relaxation. No distortion of lower symmetry was looked for, except any that an order of spins or orbitals brings, so the crystal may be unstable against one.", "The values with spin–orbit coupling rest on a further run, with no atom moved and the spins started along c. All the others leave it out.", "The hull is built from a list of measured and predicted phases of these elements, in the same method. Most of those were relaxed by a learned potential and then loosely by DFT, which in a few left the potential's cell as it was.", "In our tests the cohesive energies of 22 transition metals missed by 0.4 eV per atom on average, and a compound carries its elements' errors in proportion.", "The states at the Fermi level are averaged over about 0.1 eV.", "The formation energy is relative to bcc Ra, ferromagnetic bcc Fe and black P (measured enthalpies usually start from red P or else from white P, which lies higher).", "Our list of phases has no other structure of this formula, so none was compared.", "Nearly all the compounds of Ra from which the hull is built are copies of like elements' compounds, so a missing competing phase is likelier than usual.", "r²SCAN puts the magnetic metals Cr, Fe and Co too low in energy beside many of their compounds, so one that has been made can seem unstable, most of all where that element is among its competing phases. In our tests, the formation energies of CoSb, Co₂P, Zr₂Co, HfCo₂, FeGe, FeSi and Cr₃Si lay about 0.1 to 0.2 eV per atom above measured ones, but those of Pt's alloys with Cr or Fe (CrPt₃, FePt, FePt₃ and Fe₃Pt) lay about as far below.", "Radium has no stable isotope, so this crystal is radioactive.", "In square sheets of Fe in tetrahedra, r²SCAN gives moments that are too large, and often a gap. Real crystals with such sheets are mostly metals, with smaller moments or, as in FeSe and LiFeAs, no magnetic order.", "r²SCAN can give a metal moments that are too large, or that the real one lacks, and can choose the wrong order."], "caution": "Some of these results are doubtful; see the notes after them.", "structure": {"cell": {"a": 3.939, "c": 13.041}, "sites": [["Ra", "2a", 0, 0, 0], ["Fe", "4d", 0, 0.5, 0.25], ["P", "4e", 0, 0, 0.3443]], "relaxed_in": "r²SCAN", "before_relaxation": {"source": "a guess, made by putting other elements into another crystal's structure, with its cell estimated from like compounds, by learned potentials and a fit to DFT's volumes", "space_group": "I4/mmm", "cell": {"a": 3.814, "c": 12.915}, "sites": [["Ra", "2a", 0, 0, 0], ["Fe", "4d", 0, 0.5, 0.25], ["P", "4e", 0, 0, 0.3377]]}}, "values": {"formation_energy_eV_per_atom": -0.738, "energy_above_hull_meV_per_atom": 0, "cohesive_energy_eV_per_atom": 4.25, "band_gap_eV": 0.0, "states_at_fermi_level_per_eV_per_atom": 0.1, "unenhanced_sommerfeld_coefficient_mJ_per_K2_per_mol_of_atoms": 0.24, "density_g_per_cm3": 6.56, "volume_Å3_per_atom": 20.24, "magnetic_order": "antiferromagnetic", "kind_of_order_is_decided_in_this_method": true, "net_moment_μB_per_formula_unit": 0.0, "formation_energy_with_spin_orbit_eV_per_atom": -0.739, "band_gap_with_spin_orbit_eV": 0.0, "states_at_fermi_level_with_spin_orbit_per_eV_per_atom": 0.1, "dimensions_of_bonding": 3, "is_polar": false, "nearest_neighbours_Å": {"Fe–P": 2.32, "Ra–P": 3.45}, "neighbours": {"Ra": "8 P at 3.45 Å [RaP₈ cube]", "Fe": "4 P at 2.32 Å and 4 Fe at 2.79 Å [FeP₄ tetrahedron, angles 106 to 116°]", "P": "4 Fe at 2.32 Å and 4 Ra at 3.45 Å"}, "shortest_distances_of_other_pairs_Å": {"Ra–Fe": 3.81, "Ra–Ra": 3.94}, "lowest_mixture_of_other_formulas": [{"formula": "Fe3P", "space_group": "I-4", "share_of_atoms": 0.533, "formation_energy_eV_per_atom": -0.264, "structure_is_from": "the Materials Project"}, {"formula": "Ra3P4", "space_group": "Fdd2", "share_of_atoms": 0.467, "formation_energy_eV_per_atom": -1.027, "structure_is_by_analogy": true}], "energy_above_that_mixture_meV_per_atom": -119}, "notes_on_the_results": {"notes": ["Through its 8 P, Ra shares faces with 4 Ra, edges with 4 Ra and 8 Fe, and corners with 16 Fe. Through its 4 P, Fe shares edges with 4 Ra and 4 Fe, and corners with 8 Ra and 4 Fe (Fe–P–Fe 116°).", "The relaxed crystal is itself among the listed phases, one built by analogy with a form of BaFe₂P₂.", "In its magnetic order, a distortion strains the crystal by up to 1.8%, which is averaged out in the structure that is given.", "It has no gap, as the valence and conduction bands overlap, by at least 0.39 eV.", "With spin–orbit coupling it has no gap, as the valence and conduction bands overlap by at least 0.38 eV. Without it there is none, as they overlap by at least 0.39 eV. The two overlaps come from different k-points, so a change in them needn't all be the coupling's."]}, "run_times": {"relaxation_and_ground_state": ["r²SCAN single point, 25 runs: from 13 s (5 atoms, 576 k-points, light settings) to 4.0 min (5 atoms, 512 k-points, spin-polarised, light settings) on 4 vCPUs (Intel Xeon), summing to 31 min.", "r²SCAN single point, 8 runs (spin-polarised): from 21 s (10 atoms, 288 k-points, light settings) to 7.8 min (20 atoms, 128 k-points, light settings) on 16 vCPUs, summing to 17 min.", "r²SCAN relaxation, 3 runs (5 atoms, 400 k-points, spin-polarised): from 3.2 min to 4.1 min (both of those: 7 steps) on 4 vCPUs (Intel Xeon), summing to 11 min.", "r²SCAN relaxation, 3 runs (10 atoms, 200 k-points, spin-polarised): from 57 s (6 steps) to 3.9 min (9 steps) on 16 vCPUs (Intel Xeon), summing to 7.9 min.", "r²SCAN single point with band energies, 3 runs (10 atoms, 512 k-points, spin-polarised): from 57 s (bands at 22 k-points) to 2.4 min (bands at 623 k-points) on 16 vCPUs (Intel Xeon), summing to 4.7 min.", "r²SCAN single point with density of states (10 atoms, 90 k-points, 720-point k-mesh for the density of states, spin-polarised): 24 s on 16 vCPUs (AMD EPYC).", "r²SCAN+SOC single point with density of states (10 atoms, 90 k-points, 720-point k-mesh for the density of states): 4.2 min on 16 vCPUs (Intel Xeon).", "r²SCAN+SOC single point with band energies (10 atoms, 90 k-points, bands at 12 k-points): 3.0 min on 16 vCPUs (Intel Xeon).", "Together these used 13 vCPU-hours."]}}